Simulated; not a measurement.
{"formula": "Mg2CdZnSe4", "space_group": "I-42m", "property": "point defect", "of": {"defect": "Co on Mg's site"}, "method": {"name": "r²SCAN+rVV10 supercell at one k-point, searched from several starting structures in PBEsol, corrected for its size, and set against HSE06's band edges", "program": "VASP 6.6.1, with our DFT code for the band edges and the permittivity, and pydefect 0.10.1 for the correction", "known_error": "Twenty-nine levels of Ti to Cu, nearly all in tetrahedral semiconductors, were 0.2 eV from measured ones on average, but both in gaps of over 3.5 eV were 0.8 too high; formation energies were 0.5 eV off for Schottky and Frenkel pairs, nearly all in halides, and a like calculation of neutral oxygen vacancies was 0.8 eV off."}, "notes": ["Charges from +3 to −3 were calculated, in a supercell of 48 atoms whose images lie 11.0 Å apart. There, at one mean-value k-point, away from Γ, VASP relaxed 35 defect structures with PBEsol, and then, with r²SCAN+rVV10, the best at each charge that the defect held. A relaxation stops, often at its first step in the second functional, once it is predicted to gain under 4 meV more in the first or 8 meV in the second, and that gain is counted. One that runs out of steps may have up to 50 meV left. The size correction (after Kumagai and Oba) uses a static permittivity of 7.9 to 8.1 by axis.", "Where Co has a partly filled d or f shell, its levels are less sure, since r²SCAN misplaces such a shell.", "The remaining notes are on the crystal's structure and ground state.", "The gap in r²SCAN+rVV10 is typically 20 to 30% too narrow, by our tests."], "caution": "Some of these results are doubtful; see the notes after them.", "values": {"host_band_gap_eV": 2.71, "stable_charges": [1, 0, -1], "transition_levels": [{"charges": "+1/0", "above_valence_band_eV": 0.24, "below_conduction_band_eV": 2.47}, {"charges": "0/-1", "above_valence_band_eV": 2.69, "below_conduction_band_eV": 0.03}], "formation_energy_with_fermi_level_at_valence_band_top_eV": {"+2": 0.2, "+1": -0.1, "0": 0.14, "-1": 2.83}, "formation_energy_with_fermi_level_in_mid_gap_eV": 0.14, "growth_for_these_energies": {"favours_the_defect": "most", "chemical_potentials_from_elements_at_0_K_eV": {"Co": 0.0, "Mg": -2.34}, "in_equilibrium_with": ["the phases into which the crystal would decompose, in its place", "elemental Co", "solid MgSe from the Materials Project", "solid Co₃Se₄ from the Materials Project"]}, "unpaired_electrons": {"+1": 4, "0": 3, "-1": 2}, "capture_of_a_carrier": {"charge_before": 1, "captures": "electron", "zero_phonon_line_eV": 2.47, "relaxation_energy_eV": 0.25, "mean_phonon_energy_meV": 27, "huang_rhys_factor": 9.3, "classical_barrier_to_nonradiative_capture_eV": 4.89, "emission_peak_if_radiative_eV": 2.22, "emission_width_at_300_K_eV": 0.28}}, "structure": {"cell": {"a": 5.918, "c": 11.706}, "sites": [["Mg", "4d", 0, 0.5, 0.25], ["Cd", "2a", 0, 0, 0], ["Zn", "2b", 0, 0, 0.5], ["Se", "8i", 0.2359, 0.2359, 0.3755]], "relaxed_in": "r²SCAN+rVV10", "starting_structure": "a calculated one from the Alexandria database"}, "ground_state": {"method": "r²SCAN+rVV10", "program": "our DFT code", "energy_above_hull_meV_per_atom": 20, "magnetic_order": "none"}, "notes_on_the_results": {"notes": ["Aligned by the mean electrostatic potential, HSE06's valence-band top lies 0.32 eV below r²SCAN+rVV10's, and its conduction-band bottom 0.17 eV above r²SCAN+rVV10's, whose gap is 2.22 eV with the supercell's settings. Unless it is said below, a deep level stays put while those edges move, so its depth changes by that edge's shift.", "At a charge of +1, with four unpaired electrons and 76% of the atoms' spin on one Co, it has 4 Se at 2.39 Å, where Mg had 4 Se at 2.56 Å. At a charge of 0, with three unpaired electrons and 90% of the atoms' spin on one Co, it has 4 Se at 2.44 Å, where Mg had 4 Se at 2.56 Å. At a charge of −1, with two unpaired electrons and 96% of the atoms' spin on one Co, it has 4 Se at 2.41 to 2.45 Å, where Mg had 4 Se at 2.56 Å.", "These energies put the crystal 20 meV per atom above its competing phases of other formulas, which is within the functional's error, so it is taken as level with them, which narrows the chemical potentials' range or fixes them.", "At a charge of +1 the defect can capture an electron from the conduction-band bottom, which frees 2.47 eV. The atoms then move, by 1.8 amu^½ Å in mass-weighted distance, and give 0.25 eV to phonons, so the emission peaks at 2.22 eV. Of that relaxation, 0.11 eV is the correction for the cell's size, mostly for the ions' polarisation beyond it. The motion and its forces are only those within the cell. By the forces that set off that motion, the phonons' mean energy is 27 meV, and so the Huang–Rhys factor is 9.3. That makes the band 0.20 eV wide at half its height in the cold, and 0.28 eV at 300 K. The two states' parabolas cross 4.9 eV up, which is the classical barrier to capture without light. Any error in HSE06's gap passes into these energies. Stiff modes rule the phonons' mean energy, so the Huang–Rhys factor is a lower bound. This isn't the light of a transition within Co's own d or f shells, which wasn't calculated. In our tests in GaN, this method's emission peaks were 0.15 to 0.9 eV too low.", "With the Fermi level at the valence-band top, the formation energy is 1.03 eV at a charge of +3 and 12.14 eV at −3. By these runs those charges are never stable, and in a larger cell the defect may not keep them.", "With the Fermi level less than 0.10 eV above the valence-band top its energy is below zero, so it would form until it had pushed the Fermi level back.", "At a charge of +2, where it isn't stable, the last carriers may be the band's own, which only so small a cell holds near the defect. The level (+1/0) lies inside r²SCAN's own valence band, and would leave the gap if it moved with that edge to HSE06's. The level (0/−1) lies inside r²SCAN's own conduction band, and would leave the gap if it moved with that edge to HSE06's. The level (0/−1) lies so near the conduction-band bottom that the charge −1 may not be stable. Only the nearest neighbours are listed, so longer bonds may be left out. HSE06 often makes so wide a gap too narrow, by a few tenths of an eV or, in the widest, by over 2 eV, so levels may lie further from one edge or both than is given, and one just inside the true gap may be missed. The edges' error also passes into the formation energies of charged states, and of those with a shallow or localised carrier."]}, "run_times": {"this_property": ["Our DFT code, r²SCAN single point, 2 runs (8 atoms): 6 s (75 k-points) and 11 s (200 k-points) on 4 vCPUs.", "Our DFT code, r²SCAN single point with band energies, 3 runs (8 atoms): from 5 s (75 k-points, bands at 3 k-points) to 17 s (75 k-points, bands at 49 k-points) on 4 vCPUs, summing to 30 s.", "Our DFT code, HSE06 single point (8 atoms, 75 k-points): 55 s on 16 vCPUs (AMD EPYC).", "Our DFT code, r²SCAN DFPT Γ-point phonons, permittivity and Born charges with their ground state (8 atoms, 75 k-points, further k-points of its own for the field's response): 23 s on 16 vCPUs (AMD EPYC).", "pydefect, finite-size charge corrections, 43 runs: 2 to 3 s each on 4 vCPUs (AMD EPYC), summing to 1.7 min.", "Its runs, timed or not, include those on the perfect crystal, and any on an element, but not those behind its hull of competing phases."]}}